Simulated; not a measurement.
{"property": "adsorption energy", "adsorbate": "NH3", "adsorbate_name": "ammonia", "adsorbate_formula": "H3N", "surface": "bare rutile GeO₂(110)", "series": ["Adsorption of the hydrides of C, N, O and F on bare rutile GeO₂(110), changing the element", "Adsorption of NHx on bare rutile GeO₂(110), changing the number of H", "Adsorption of NH3 on the bare (110) faces of rutile oxides, changing the metal"], "definition": "The energy of the slab with one adsorbate, less those of the relaxed clean slab and the free adsorbate, so that a negative one means binding. It has no zero-point, thermal or spin–orbit term.", "method": "Plane-wave PAW DFT, with a dipole correction and Gaussian smearing of 0.01 eV, extrapolated to none. r²SCAN+rVV10 relaxed the slabs at a cutoff of 570 eV with the Γ point. rev-vdW-DF2, RPBE-D3, HSE06-D3 and ωB97M-V are self-consistent single points on those structures, at 510 eV (570 for ωB97M-V). D3 is the dftd3 library's, with zero damping for RPBE and Becke–Johnson damping for HSE06. The free adsorbate is in a box, at Γ. The DFT code's cutoffs are the middle of a smooth edge, and its single points have its search for lower electronic states. The slab's runs have no spin, and that with the adsorbate was tested for a magnetic state.", "slab": "The slab was cut from the bulk crystal, with 4 trilayers, of which the lowest 2 are held. Its back is bare and relaxed. Its cell has 96 O and 48 Ge, and one adsorbate on one side, which is 0.93 per nm².", "search": "The learned potential PET-MAD with D3 proposed poses from 80 starts and 48 further moves. DFT took a few steps in 4 trials, and went on to relax 2. The search was for the whole molecule, and didn't look for its reactions, whose products may lie much lower. Starts were put in contact, so a barrier may lie between the gas and a structure here.", "known_errors": "Against 25 measured energies of small molecules on bare MgO, TiO₂ and ZnO, r²SCAN+rVV10 passed our check. It missed them by 0.12 eV on average (20% of their mean), always binding too strongly, and changes between like cases by 0.08 eV (23%). The other methods' errors in the energies were 9% in rev-vdW-DF2, 17% in RPBE-D3, 24% in HSE06-D3 and 19% in ωB97M-V. In 76 adsorptions of molecules on silicon and, less often, its oxide and nitride, mostly weak ones, the mean differences from our values corrected to CCSD(T) were 8% (0.05 eV) for r²SCAN+rVV10, 10% for rev-vdW-DF2, 12% for ωB97M-V, 15% for RPBE-D3 and 17% for HSE06-D3. In 70 random cases, two searches that were at least as thorough as this one differed by over 0.05 eV in five (by up to 1.2 eV, or about 50%), and in a sixth only one of them found a minimum with the molecule whole. So a lower structure is missed in a few per cent or more. In 25 cases, 1.3 to 2 times the area moved the energy by 0.02 eV on average (1%), and 0.19 at most. In 27 cases on nine crystalline faces, a slab half as thick again moved it by 0.01 eV on average (1%) and 0.08 at most, but on rutile TiO₂(110) the thickness moved it by up to 0.3 eV (12%).", "notes": ["Binding on this face changes with the number of layers. On the bare slab, split water is bound about 0.1 eV (7%) more weakly than with five or six."], "adsorption_energy_eV": {"r²SCAN+rVV10": -1.95, "rev-vdW-DF2": -1.73, "RPBE-D3": -1.59, "HSE06-D3": -1.92, "ωB97M-V": -1.96}, "agreement": "The 5 functionals agree on the sign. They span 0.37 eV, or 19% of r²SCAN+rVV10's value.", "log10_of_the_desorption_rate_per_s": {"about": "Only an estimate, which takes the binding energy for the barrier. Its prefactor of 1e15 per second is assumed, and could be off by two or three powers of ten. Each 0.1 eV of error in the energy is about another, and r²SCAN+rVV10 mostly binds too strongly, so the true rate is probably higher, and may lie outside the range. A reaction may come first.", "150 °C": {"r²SCAN+rVV10": -8, "range_over_the_functionals": [-8, -4]}, "300 °C": {"r²SCAN+rVV10": -2, "range_over_the_functionals": [-2, 1]}}, "in_r²SCAN+rVV10": {"geometry": {"about": "A bond here is a distance within 0.4 Å of the sum of two covalent radii, or 0.3 Å with H.", "binding": "Its N is bonded to 1 Ge of the surface. It donates 1 hydrogen bond.", "bonds_to_the_surface": {"adsorbate N (which had bonds to 3 H) to surface Ge (which had bonds to 5 O)": {"ang": [2.03], "bond_index_ICOBI": [0.5]}}, "hydrogen_bonds_ang": [{"adsorbate N–H···O": 2.1}], "height_of_its_lowest_N_over_the_outermost_O_ang": 0.75, "its_most_changed_bonds_free_and_adsorbed_ang": {"N–H": [[1.013, 1.029], [1.013, 1.016], [1.013, 1.016]]}, "angles_free_and_adsorbed_deg": {"at its bonded N": [[106.4, 106.5, 106.5], [107.5, 110.6, 110.6]]}, "largest_move_in_the_slab_but_for_H_ang": {"Ge": 0.18}, "shortest_distance_to_its_periodic_images_ang": 9.13}, "parts_of_the_energy_eV": {"straining_the_slab": 0.48, "straining_the_adsorbate": 0.03, "joining_the_two_in_those_shapes": -2.46}, "rVV10's_term_within_the_whole_eV": -0.19, "bader_charges_e": {"net_on_the_adsorbate's_atoms": 0.2, "at_its_closest_bonds_before_and_after": {"adsorbate N (which had bonds to 3 H)": [-1.05, -1.16], "surface Ge (which had bonds to 5 O)": [2.53, 2.54]}}, "dipole_of_the_free_adsorbate_debye": 1.5, "shift_of_the_vacuum_level_on_adsorption_eV": -1.0, "vibrations": {"about": "Harmonic and unscaled. The slab is fixed but for atoms bonded to the adsorbate (unless 6.5 or more times as heavy as their partner), so some modes are partly the slab's. The zero-point change is with all of it fixed. The adsorbed list has only modes with over 12% of their kinetic energy on the adsorbate. Modes against the surface are rough, and those under 100 cm⁻¹ aren't listed.", "free_per_cm": [3594, 3594, 3467, 1668, 1667, 1039], "adsorbed_per_cm": [3559, 3502, 3288, 1635, 1635, 1291, 823, 777, 437, 238, 235, 203, 165], "change_of_zero_point_energy_on_adsorption_eV": 0.15}, "structure": {"about": "In Å, from the slab's nearest atom, with z along the outward normal.", "cell_ang": [[10.619, 0.0, 0.0], [3.333, 10.083, 0.0], [0.0, 0.0, 29.0]], "adsorbate": ["N -0.08 0.11 2.02", "H -0.67 0.93 2.22", "H 0.84 0.23 2.43", "H -0.49 -0.72 2.43"], "nearest_atoms_of_the_slab": ["Ge 0.00 0.00 0.00", "O -1.77 2.45 1.27", "O -0.52 -1.81 0.08", "O 1.89 -0.07 0.08", "O 0.52 1.82 0.04", "O -1.89 0.08 0.04", "O 1.78 -2.47 1.27", "Ge -0.64 3.35 0.18", "Ge -2.98 1.66 0.18", "Ge -2.34 -1.69 -0.22", "Ge 2.34 1.69 -0.22", "O 0.50 4.20 1.28", "O -4.14 0.84 1.28", "Ge 2.98 -1.66 0.19", "Ge 0.64 -3.35 0.19", "O 4.15 -0.84 1.28", "O -0.50 -4.20 1.28"]}}, "orbital_levels_from_the_vacuum_eV": {"about": "A thin slab's edges differ from a thick crystal's, and may be those of either face. An empty level within 1.2 eV of the vacuum is left out.", "r²SCAN+rVV10": {"clean_slab_over_the_whole_zone": {"highest_filled": -8.26, "lowest_empty": -5.97}, "free_adsorbate": {"highest_filled": -6.49}, "with_the_adsorbate_on_the_mesh": {"highest_filled": -7.28, "lowest_empty": -4.94, "shares_of_those_on_the_adsorbate": [0.0, 0.01]}}, "HSE06": {"clean_slab_over_the_whole_zone": {"highest_filled": -9.12, "lowest_empty": -5.63}, "free_adsorbate": {"highest_filled": -7.36}, "with_the_adsorbate_on_the_mesh": {"highest_filled": -8.16, "lowest_empty": -4.59, "shares_of_those_on_the_adsorbate": [0.0, 0.01]}}}, "runs_below": "They are those on the slab with its adsorbate, and any that ran out of memory. The references' had like inputs, and are left out with their warnings. The first steps were stopped after six on purpose, which the DFT code can call a failure.", "run_times": ["search for poses with the learned potential PET-MAD-S 1.6.0 and D3 (148 atoms): 986 s on 16 vCPUs (Intel Xeon).", "r²SCAN+rVV10 first steps from several poses in the DFT code (148 atoms): 698 s on 8 vCPUs (Intel Xeon).", "r²SCAN+rVV10 relaxation (148 atoms): 65 s on 8 vCPUs (AMD EPYC).", "r²SCAN+rVV10 forces at displaced structures, for vibrations, in the DFT code (148 atoms): 634 s on 8 vCPUs (AMD EPYC).", "r²SCAN+rVV10 single point (148 atoms): 324 s on 8 vCPUs (Intel Xeon).", "rev-vdW-DF2 and RPBE single points (148 atoms): 40 s on 8 vCPUs (AMD EPYC).", "HSE06 single point (148 atoms): 330 s on 8 vCPUs (AMD EPYC).", "ωB97M-V single point (148 atoms): 1,199 s on 8 vCPUs (AMD EPYC)."]}